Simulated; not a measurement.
{"formula": "CrMn2Zn", "space_group": "Fm-3m", "property": "orbital make-up of the electronic states", "method": {"name": "r²SCAN, with Löwdin's projections of the states", "program": "our DFT code", "known_error": "In our tests on 61 crystals, our DFT code and VASP agreed within 0.05 eV on a centre and 1 point on a share nine times in ten, but another choice of orbitals often changes a share by 10 to 60% of itself, and typically moves a centre by 0.1 eV, or by 0.3 for an early metal's d and 0.7 for a metal's p."}, "notes": ["Our DFT code projects the states on free atoms' orbitals, made orthogonal by Löwdin's method, and our own script averages over energy, so counts and shares are approximate.", "A shell's centre is the mean energy of the middle 80% of its filled states, over all its element's atoms, and its marks are the means around their 10% and 90% points. Its count includes its share of the bonds, so a formally empty shell has one too.", "In our tests against measurement (in arXiv:1505.05245 and arXiv:2007.11150), r²SCAN put the d states of Zn and Cd 1.6 to 3.2 eV too high.", "Energies are from the Fermi level, and states are counted down to −12 eV, or −17 for Cr 3d and Zn 3d. A shell may have gaps between its marks, so its centre is a mean and needn't be a level. Weight in a distant band can pull a mark far out, and the centre too.", "Densities of states are of both spins, and are converged to about 5%, except beside narrow peaks and in dips. Those at the Fermi level are averaged over about 0.1 eV, so beside a steep edge they take in its tail.", "The rest of the states lies in shells that aren't named, such as most elements' outer s, or in no orbital, as between the atoms. Most metals' empty p shells aren't projected on, so their neighbours' counts and shares take in part of that weight.", "The remaining notes are on the crystal's structure and ground state.", "r²SCAN can give a metal moments that are too large, or that the real one lacks, and can choose the wrong order.", "r²SCAN's large moments on Mn made several metals' volumes over 5% too large in our tests."], "caution": "The crystal's structure or ground state is in some doubt; see the notes after the results.", "structure": {"cell": {"a": 6.106}, "sites": [["Cr", "4a", 0, 0, 0], ["Mn", "8c", 0.25, 0.25, 0.25], ["Zn", "4b", 0.5, 0.5, 0.5]], "relaxed_in": "r²SCAN", "starting_structure": "a calculated one from the Alexandria database"}, "values": {"filled_shells": {"Cr 3d": {"electrons_per_atom": 5.1, "centre_eV": -2.6, "lower_mark_eV": -4.1, "upper_mark_eV": -1.2}, "Mn 3d": {"electrons_per_atom": 5.7, "centre_eV": -3.13, "lower_mark_eV": -4.4, "upper_mark_eV": -1.5}, "Zn 3d": {"electrons_per_atom": 9.9, "centre_eV": -7.44, "lower_mark_eV": -7.6, "upper_mark_eV": -7.2}}, "states_at_the_fermi_level_per_eV_per_atom": 0.44, "mean_states_per_eV_per_atom_in_ranges_from_the_fermi_level": {"−1.5 to 0 eV": 0.54, "−0.3 to 0 eV": 0.52, "0 to 0.3 eV": 0.35, "0 to 1.5 eV": 0.82}, "shares_at_the_fermi_level_percent": {"Mn 3d": 36, "Cr 3d": 27, "Zn 3d": 1, "the rest": 36}, "states_at_the_fermi_level_per_eV_per_atom_of_its_element": {"Cr 3d": 0.47, "Mn 3d": 0.32, "Zn 3d": 0.012}}, "ground_state": {"method": "r²SCAN", "program": "our DFT code", "energy_above_hull_meV_per_atom": 0, "magnetic_order": "ferrimagnetic"}, "notes_on_the_results": {"notes": ["Within 1.5 eV of the Fermi level the density of states, per eV and atom and averaged over about 0.1 eV, is highest (1.62) at +1.10 eV. It stays above half of that from +0.83 to +1.38 eV. Within 1.5 eV of the Fermi level it is lowest (0.33) at +0.15 eV.", "The remaining notes are on the crystal's structure and ground state.", "The crystal's relaxation moved far from the starting structure.", "The crystal's relaxation began in space group I4/mmm with 4 atoms in the primitive cell, and ended within 0.03 Å of the higher symmetry of space group Fm-3m."]}, "run_times": {"this_property": ["Our DFT code, r²SCAN single point with density of states (4 atoms, 10×10×10 k-mesh, 19×19×19 k-mesh for the density of states, spin-polarised): 44 s on 4 vCPUs (Intel Xeon)."]}}